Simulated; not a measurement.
{"formula": "Nb3Cr", "space_group": "R-3m", "property": "magnetic moments under pressure", "method": {"name": "r²SCAN, from cells of slightly less and more volume with the shape and atoms relaxed, at 0 K", "program": "dft", "known_error": "In our tests of r²SCAN on three strongly magnetic metals, the net moment's fall with pressure was within 12% of the measured one in two of them, but three times too small in YFe₂, and in 29 crystals whose d ln m/d ln V was 1 or more, another meta-GGA found no magnetic order in half, and typically differed by a factor of two in the rest."}, "notes": ["The remaining notes are on the crystal's structure and ground state.", "r²SCAN puts the magnetic metals Cr, Fe and Co too low in energy beside many of their compounds, so one that has been made can seem unstable, most of all where that element is among its competing phases.", "r²SCAN can give a metal moments that are too large, or that the real one lacks, and can choose the wrong order."], "caution": "The crystal's structure or ground state is in some doubt; see the notes after the results.", "structure": {"cell": {"a": 4.479, "c": 11.624}, "sites": [["Nb", "3a", 0, 0, 0], ["Nb", "6c", 0, 0, 0.2515], ["Cr", "3b", 0, 0, 0.5]], "relaxed_in": "r²SCAN", "starting_structure": "a calculated one from the Open Quantum Materials Database"}, "values": {"log_moment_slope_with_log_volume": 3.25, "hydrostatic_bulk_modulus_GPa": 144}, "ground_state": {"method": "r²SCAN", "program": "dft", "energy_above_hull_meV_per_atom": 130, "magnetic_order": "antiferromagnetic"}, "notes_on_the_results": {"notes": ["With 2% less and more volume (steps of 0.02 in ln V), and the shape and atoms relaxed, in the same magnetic order, the pressure changes by +3.01 and −2.76 GPa, which is a bulk modulus of 144 GPa. Each 1% of volume changes a by 0.31% and c by 0.39%.", "The integral of the spin density's size, which is 0.97 μB per atom, changes by −6.69% when squeezed and by +6.30% when stretched, so d ln m/d ln V is 3.25.", "The remaining notes are on the crystal's structure and ground state.", "The crystal's relaxation began in space group Fm-3m with 4 atoms in the primitive cell, and didn't keep that symmetry.", "Learned potentials relaxed some other structures of this formula and put them higher, and DFT didn't calculate them, so one may still be lower."]}, "run_times": {"this_property": ["r²SCAN relaxation in a fixed cell, 7 runs (8 atoms, 864 k-points, spin-polarised): from 19 s (1 step) to 30 s (2 steps) on 16 vCPUs (Intel Xeon), summing to 2.8 min."]}}